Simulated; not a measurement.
{"formula": "Sc3NbMn8", "space_group": "P1", "property": "magnetic moments under pressure", "method": {"name": "r²SCAN, from cells of slightly less and more volume with the shape and atoms relaxed, at 0 K", "program": "dft", "known_error": "In our tests of r²SCAN on three strongly magnetic metals, the net moment's fall with pressure was within 12% of the measured one in two of them, but three times too small in YFe₂, and in 29 crystals whose d ln m/d ln V was 1 or more, another meta-GGA found no magnetic order in half, and typically differed by a factor of two in the rest."}, "notes": ["r²SCAN can give V, Cr or Mn moments that are too large, or that the real metal lacks, and may then make it far too soft. In one test, on ten metals in which a third or more of the atoms were of those elements and had at least 1 μB, three bulk moduli were 24 to 43% below the measured ones, and the rest within 18%.", "The remaining notes are on the crystal's structure and ground state.", "r²SCAN can give a metal moments that are too large, or that the real one lacks, and can choose the wrong order.", "r²SCAN's large moments on Mn made several metals' volumes over 5% too large in our tests."], "values": {"log_moment_slope_with_log_volume": 1.16, "hydrostatic_bulk_modulus_GPa": 67.3}, "structure": {"cell": {"a": 5.166, "b": 5.177, "c": 8.929, "alpha": 89.28, "beta": 73.41, "gamma": 60.17}, "sites": [["Sc", "1a", 0, 0, 0], ["Sc", "1a", 0.0256, 0.4927, 0.5111], ["Sc", "1a", 0.7519, 0.1273, 0.3786], ["Nb", "1a", 0.7977, 0.6081, 0.8803], ["Mn", "1a", 0.371, 0.0554, 0.1857], ["Mn", "1a", 0.387, 0.5677, 0.1811], ["Mn", "1a", 0.3901, 0.8088, 0.4421], ["Mn", "1a", 0.3905, 0.3122, 0.9409], ["Mn", "1a", 0.3984, 0.0461, 0.7044], ["Mn", "1a", 0.4036, 0.559, 0.6956], ["Mn", "1a", 0.886, 0.5575, 0.1908], ["Mn", "1a", 0.8933, 0.0659, 0.6935]], "relaxed_in": "r²SCAN", "starting_structure": "a calculated one from the Alexandria database"}, "ground_state": {"method": "r²SCAN", "program": "dft", "energy_above_hull_meV_per_atom": 22, "magnetic_order": "antiferromagnetic"}, "notes_on_the_results": {"notes": ["With 2% less and more volume (steps of 0.02 in ln V), and the shape and atoms relaxed, in the same magnetic order, the pressure changes by +1.39 and −1.30 GPa, which is a bulk modulus of 67.3 GPa. Each 1% of volume changes a by 0.34%, b by 0.31% and c by 0.33%, and the angles too.", "The integral of the spin density's size, which is 2.55 μB per atom, changes by −2.39% when squeezed and by +2.26% when stretched, so d ln m/d ln V is 1.16.", "The remaining notes are on the crystal's structure and ground state.", "The crystal's relaxation began in space group R3m with 12 atoms in the primitive cell, and didn't keep that symmetry."]}, "run_times": {"this_property": ["r²SCAN relaxation in a fixed cell, 9 runs (24 atoms, 240 k-points, spin-polarised): from 5.1 min (4 steps) to 7.8 min (6 steps) on 16 vCPUs (AMD EPYC), summing to 61 min."]}}